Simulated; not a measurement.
{"property": "capture of carriers at a defect's level", "host": "silicon", "formula": "Si", "space_group": "Fd-3m", "defect": "Pt on a site of Si next to an interstitial Na", "symbol": "Pt_Si–Na_i", "level": "(0/-1)", "series": ["Capture at the levels of Pt_Si–Na_i in silicon", "Capture at the (0/-1) level of Pt_Si in silicon, alone and with a neighbouring defect", "Capture at the (0/-1) level of Na_i in silicon, alone and with a neighbouring defect"], "method": "Every value is calculated by DFT, and not measured, in our plane-wave PAW DFT code. Each is under its method's name: the screened hybrid HSE06; DD-r²SCAN, which is r²SCAN with a share of 1/ε∞ = 0.089 of unscreened exact exchange; the middle-range hybrid HISS; or plain r²SCAN, whose gap is too narrow. The cell has 216 sites, on r²SCAN's lattice, with a shifted 2×2×2 k-mesh and smooth cutoffs centred on 330 eV (HSE06 and HISS) and 570 eV (DD-r²SCAN and r²SCAN). Each charge's start came from a search of many sites, shapes and spins in r²SCAN and HSE06, on an earlier build. HSE06 relaxed those starts. To find two states that a downhill path joins, one charge's structure is then given the other charge and relaxed. Each method relaxed both states at those spins, and followed each along the line through the minima, with closed shells kept unpolarised. Lower electronic states were searched for at both minima's structures, and not at the other points. The points take a looser SCF tolerance than the default, which moved a test's energy by under 0.2 meV. Where the carrier leaves its orbital on the defect, the difference of the two curves is extended as a straight line. Levels have Kumagai and Oba's correction (Phys. Rev. B 89, 195205), and count from that method's own band edges. Cross-sections follow Alkauskas, Yan and Van de Walle (Phys. Rev. B 90, 075202), on each method's anharmonic curves. All take HSE06's electron–phonon coupling with the bands within 26 meV of the edge, uncorrected for the cell's charge, and a point charge's Sommerfeld factor at HSE06's harmonic mean mass. That analysis is by our own code. There is no spin–orbit coupling, dispersion term, vibrational entropy or narrowing of the gap by vibrations.", "lab_check": {"result": "This kind missed most of the marks that were set before it was compared with measurements. Only its levels passed. The figures are HSE06's, mostly for Si, Ge and GaN, and no gate oxide or silicon nitride was checked.", "levels": "Passed in HSE06 and DD-r²SCAN, and missed in the other two. 55 of 57 were found, and missed by 0.13 eV on average (10% of the gap), and by up to 0.67. DD-r²SCAN's missed by 0.13, HISS's by 0.18 and r²SCAN's by 0.28. Differences within a host missed by 0.14 eV, which is 90% of their mean size, though those over 0.2 eV had the right sign in 93% of pairs. The only three in oxides (Ga₂O₃ and ZnO) were all about 0.4 eV too shallow (34 to 71% of their depth). HSE06's gaps of GaN and AlN are 8% too narrow, and the other hybrids' 5 to 16% too wide. Oxides' gaps may be further off.", "relaxation_energies": "Missed. 20 were too large by 0.17 eV on average (53% of the measured mean), as an offset and not a factor, and the other hybrids' were larger still. In GaN about 0.07 eV of that comes from how the measured ones are defined. Changes within a host were good to 28%, and those over 0.1 eV had the right sign in 96% of pairs. Ten phonon energies were 37% too low, largely as they leave out the ions beyond the cell.", "light": "Missed. All 16 energies were too low, by 0.45 eV on average (17%; DD-r²SCAN's missed by 12% and HISS's by 11%) and by up to 1.3 in ZnO, though changes over 0.2 eV within a host all had the right sign. Ten widths in GaN were within 11% on average, but their order was unreliable.", "cross_sections": "Missed badly. 30 of 44 got a value. The 16 that release under three times their relaxation energy were off by a median factor of 10, and by up to 10⁵. The other 14 were off by a median factor of about 6,000, and by up to 10¹⁰ or more, nearly all too low, as were all 7 at attractive centres.", "barriers": "Missed. The cross-sections' own had a value for only 11, which missed by 0.02 eV on average, or as much as their size. Of the 16 classical barriers on the curves, 8 were under 0.1 eV, and the rest were 0.12 to 2.3 eV. So a high barrier or a small cross-section here doesn't show that the real capture is slow."}, "known_error": "A random sample, of 69 levels of 25 defects, was repeated in HSE06 in a cell about twice as large, at one k-point. In gaps over 2 eV the levels moved by 0.3% of the gap on average, the relaxation energies by 1.5% of their mean and the barriers by 5% of theirs. In narrower gaps those were 1.3%, 7% and 27%, the last mostly in a few cases. Cross-sections typically moved under twofold, but at worst by over 10⁵ (in Ge). By the later, fuller set of those repeats, about one in nine distances between the minima, and one in seven Huang–Rhys factors, moved by 10% or more. Searching 26 crossings in all coordinates changed their barriers by about 20% of their mean, and lowered 5 by over 0.1 eV. In a small cell, VASP's HSE06 repeated 172 sums of the two relaxation energies to 0.3% of their mean in the wider gaps, and to 0.5% in the narrower. In one more it ended in another electronic state, and was 55% higher. A barrier that rests on an extended curve is rough. Searching 61 defects again, with three times the random moves, found a lower state at 7 of their 183 stable charges (4%).", "definitions": "Q is the mass-weighted distance along the straight line from the higher charge's minimum (x = 0) to the lower's (x = 1). A charge's relaxation energy is its energy at the other's structure above its own minimum. Its phonon energy is from the cell's curvature along Q about that minimum, and its Huang–Rhys factor counts the phonons in its relaxation. A barrier on the curves is the least classical energy at which the two states meet, with the carrier at its band's edge. Tunnelling or a crossing off the line can make a real activation energy far lower, and a repulsive centre's field adds to it. Marcus's is (released − λ)²/4λ, for the mean relaxation energy λ, where the two are within twofold. A capture is inverted if it releases more than the final charge's relaxation energy. Light's energies are vertical ones, between the level and that band's edge. They're given where they lie in the gap and both charges keep the carrier on the defect, and don't show that it glows. A width is at half height, for a Gaussian. It takes one vibration along the line for all those in the cell, and so is narrower than they would give wherever soft and stiff ones both take part. A cross-section is for direct capture by many phonons alone, into one final structure, and is the coefficient over √(3kT/m), with the density-of-states mass. It leaves out capture through excited or hydrogen-like states, other vibrations, Auger capture and light, so a real one can be far larger. The carrier is taken to be in its band, though many oxides trap holes by themselves. A host's atom between the sites, with an empty site beside it, has sometimes just swung aside by about 1 Å, with its bonds whole. A small v is a vacancy.", "notes_with_values_in_HSE06_unless_they_name_another_method": ["Some of these results are doubtful; see the notes after them."], "band_gap_eV": {"HSE06": 1.14, "DD-r²SCAN": 1.15, "HISS": 1.42, "r²SCAN": 0.77}, "level_above_valence_band_eV": {"HSE06": 0.88, "DD-r²SCAN": 0.9, "HISS": 1.08, "r²SCAN": 0.7}, "distance_between_the_minima_u½Å": {"HSE06": 1.87, "DD-r²SCAN": 1.77, "HISS": 1.84, "r²SCAN": 1.69}, "longest_move_of_an_atom_Å": {"HSE06": 0.11, "DD-r²SCAN": 0.1, "HISS": 0.11, "r²SCAN": 0.1}, "states": [{"charge": 0, "net_spin_μB": 1, "structure_in_HSE06": "One Pt lies on a 4-fold site of Si, with 4 Si at 2.33 to 2.38 Å and 1 Na at 2.64 Å. One Na lies between the sites, with 9 Si at 2.51 to 2.82 Å and 1 Pt at 2.64 Å. Those two atoms are 2.64 Å apart.", "relaxation_energy_eV": {"HSE06": 0.15, "DD-r²SCAN": 0.14, "HISS": 0.16, "r²SCAN": 0.12}, "phonon_energy_meV": {"HSE06": 19, "DD-r²SCAN": 19, "HISS": 20, "r²SCAN": 19}, "Huang_Rhys_factor": {"HSE06": 7.8, "DD-r²SCAN": 7.1, "HISS": 8.1, "r²SCAN": 6.3}}, {"charge": -1, "net_spin_μB": 0, "structure_in_HSE06": "One Pt lies on a 4-fold site of Si, with 4 Si at 2.31 to 2.36 Å and 1 Na at 2.66 Å. One Na lies between the sites, with 9 Si at 2.52 to 2.86 Å and 1 Pt at 2.66 Å. Those two atoms are 2.66 Å apart.", "relaxation_energy_eV": {"HSE06": 0.13, "DD-r²SCAN": 0.12, "HISS": 0.15, "r²SCAN": 0.1}, "phonon_energy_meV": {"HSE06": 18, "DD-r²SCAN": 18, "HISS": 19, "r²SCAN": 18}, "Huang_Rhys_factor": {"HSE06": 7.4, "DD-r²SCAN": 6.7, "HISS": 7.6, "r²SCAN": 5.8}}], "electron_capture": {"reaction": "Pt_Si–Na_i(0) + e⁻ → Pt_Si–Na_i(-1)", "centre": "neutral", "energy_released_eV": {"HSE06": 0.26, "DD-r²SCAN": 0.25, "HISS": 0.34, "r²SCAN": 0.07}, "barrier_on_the_curves_eV": {"HSE06": 0.04, "DD-r²SCAN": 0.04, "HISS": 0.09, "r²SCAN": 0.0}, "Marcus's_barrier_eV": {"HSE06": 0.02, "DD-r²SCAN": 0.03, "HISS": 0.06, "r²SCAN": 0.0}, "emitted_light_eV": {"HSE06": 0.12, "DD-r²SCAN": 0.13, "HISS": 0.2}, "its_width_at_0_K_eV": {"HISS": 0.12}, "absorbed_light_that_frees_the_carrier_eV": {"HSE06": 0.4, "DD-r²SCAN": 0.39, "HISS": 0.51, "r²SCAN": 0.19}, "direct_multiphonon_cross_section_at_300_K_cm²": {"HSE06": 1.2e-15, "DD-r²SCAN": 1e-15, "HISS": 2.9e-16, "r²SCAN": 1.1e-15}, "its_range_among_the_hybrids_in_decades": 0.6, "in_HSE06": {"coupling_eV_per_u½Å": 0.0074, "coupling_taken_at": "Pt_Si–Na_i(-1)", "Sommerfeld_factor_at_300_K": 1.0, "coefficient_at_300_K_cm³_per_s": 2.6e-08, "cross_section_cm²": {"150 K": 9.7e-16, "450 K": 1.3e-15}, "its_activation_energy_near_300_K_eV": 0.0}}, "hole_capture": {"reaction": "Pt_Si–Na_i(-1) + h⁺ → Pt_Si–Na_i(0)", "centre": "attractive", "energy_released_eV": {"HSE06": 0.88, "DD-r²SCAN": 0.9, "HISS": 1.08, "r²SCAN": 0.7}, "barrier_rests_on_an_extended_curve_in": "HSE06, DD-r²SCAN, HISS and r²SCAN", "barrier_on_the_curves_eV": {"HSE06": 0.93, "DD-r²SCAN": 1.06, "HISS": 1.29, "r²SCAN": 0.72}, "Marcus's_barrier_eV": {"HSE06": 0.99, "DD-r²SCAN": 1.13, "HISS": 1.39, "r²SCAN": 0.79}, "emitted_light_eV": {"HSE06": 0.74, "DD-r²SCAN": 0.76, "HISS": 0.92, "r²SCAN": 0.59}, "its_width_at_0_K_eV": {"HSE06": 0.12, "DD-r²SCAN": 0.12, "HISS": 0.14, "r²SCAN": 0.11}, "absorbed_light_that_frees_the_carrier_eV": {"HSE06": 1.02, "DD-r²SCAN": 1.02, "HISS": 1.22}, "doubts_on_the_cross_section": "In HSE06 the capture releases over three times its relaxation energy, where one vibration gives far too little, and other routes usually take over. An attractive centre often captures much faster through its hydrogen-like states.", "direct_multiphonon_cross_section_at_300_K_cm²": {"HSE06": 2e-24, "DD-r²SCAN": "under 1e-24", "HISS": "under 1e-24", "r²SCAN": 6.7e-22}, "in_HSE06": {"coupling_eV_per_u½Å": 0.015, "coupling_taken_at": "Pt_Si–Na_i(0)", "Sommerfeld_factor_at_300_K": 6.9, "coefficient_at_300_K_cm³_per_s": 3.1e-17, "cross_section_cm²": {"150 K": "under 1e-24", "450 K": 6.8e-22}}}, "agreement_between_methods": {"the_level_lies": {"in the gap's upper half": "HSE06, DD-r²SCAN, HISS and r²SCAN"}, "the_lower_barrier_on_the_curves_is": {"the electron's": "HSE06, DD-r²SCAN, HISS and r²SCAN"}, "the_electron's_capture_is": {"inverted": "HSE06, DD-r²SCAN and HISS", "not inverted": "r²SCAN"}, "the_hole's_capture_is": {"inverted": "HSE06, DD-r²SCAN, HISS and r²SCAN"}, "range_of_λ_among_the_hybrids_as_percent_of_its_mean": 16}, "atoms_in_HSE06": {"orbital_that_takes_the_carrier": "By Löwdin's projections at x = 0.5 and one k-point, which can make like atoms differ, it has 21% on Si2 (mostly p), 20% on Si1 (mostly p) and 14% on Pt1 (mostly d), and 10% on the half of the atoms that is furthest from the defect.", "bonds_and_near_distances_that_change_most_Å_from_0_to_-1": ["Si13–Si1 2.335 → 2.298", "Si12–Si2 2.335 → 2.298", "Si3–Na1 2.577 → 2.541", "Si4–Na1 2.576 → 2.541", "Si11–Na1 2.824 → 2.856", "Si13–Si14 2.351 → 2.326"], "columns": "atom | place at x = 0, in Å from the defect's middle | move to x = 1, in Å | moments at x = 0 and 1, in μB", "nearest_atoms": ["Na1 | 0.00 -1.32 0.00 | 0.00 0.05 0.00 | 0.01 0.00", "Pt1 | 0.00 1.32 0.00 | 0.00 0.07 0.00 | 0.23 0.00", "Si1 | -1.39 2.59 1.37 | -0.04 -0.08 0.06 | 0.12 0.00", "Si2 | 1.38 2.59 -1.38 | 0.05 -0.08 -0.05 | 0.12 0.00", "Si3 | -1.48 0.19 -1.47 | 0.03 0.04 0.02 | 0.02 0.00", "Si4 | 1.48 0.19 1.47 | -0.03 0.04 -0.02 | 0.02 0.00", "Si5 | 1.43 -2.80 -1.44 | 0.00 0.02 0.00 | 0.00 0.00", "Si6 | -1.44 -2.80 1.43 | 0.00 0.02 0.00 | 0.00 0.00", "Si7 | -0.04 -1.35 -2.76 | -0.01 0.02 0.01 | 0.02 0.00", "Si8 | 0.03 -1.35 2.76 | 0.01 0.03 -0.01 | 0.02 0.00", "Si9 | -2.77 -1.35 -0.03 | 0.01 0.03 -0.01 | 0.02 0.00", "Si10 | 2.77 -1.36 0.03 | -0.01 0.03 0.01 | 0.02 0.00", "Si11 | 0.00 -4.14 0.00 | 0.00 0.02 0.00 | 0.00 0.00", "Si12 | 2.75 1.30 -2.75 | 0.06 0.01 -0.06 | 0.04 0.00", "Si13 | -2.76 1.30 2.75 | -0.06 0.01 0.06 | 0.04 0.00", "Si14 | -4.10 2.67 4.10 | -0.04 0.00 0.04 | 0.03 0.00"]}, "curves_in_HSE06": {"columns": "x | Q in u½Å | the cell's energy in eV above its own minimum, of Pt_Si–Na_i(0) | of Pt_Si–Na_i(-1). Brackets mark a point that the curve leaves out, as one charge's electrons are changing their state there or before it, and a dash one that wasn't obtained.", "points": ["-4.72 | -8.84 | (2.360) | –", "-2.01 | -3.77 | (0.380) | (0.737)", "-0.97 | -1.82 | 0.141 | 0.503", "0.00 | 0.00 | 0.000 | 0.133", "0.25 | 0.47 | 0.009 | 0.075", "0.50 | 0.94 | 0.037 | 0.034", "0.75 | 1.41 | 0.083 | 0.008", "1.00 | 1.87 | 0.146 | 0.000", "2.02 | 3.78 | (0.329) | 0.145", "3.06 | 5.74 | – | 0.609", "4.10 | 7.69 | – | 1.409", "5.17 | 9.69 | – | 2.605"]}, "repeats": {"HSE06_in_64_sites_at_one_k_point": {"level_above_valence_band_eV": 0.98, "distance_u½Å": 1.13, "relaxation_energies_eV": [0.11, 0.1], "barriers_eV": {"electron": 0.01}, "sum_of_that_cell's_own_two_relaxation_energies_at_those_structures_eV": {"HSE06 in our DFT code": 0.209, "HSE06 in VASP 6.6.1, at 600 eV": 0.209}}}, "host_crystal": {"primitive_cell_Å": ["0.0000 2.7221 -2.7221", "-2.7221 -2.7221 0.0000", "0.0000 2.7221 2.7221"], "supercell_matrix": [[-3, -6, -3], [-3, 0, 3], [-3, 0, -3]], "nearest_image_Å": 16.3, "means_over_directions_in_HSE06": {"optical_permittivity": 11.22, "static_permittivity": 11.2}, "masses_of_one_band_and_valley_in_HSE06": {"electron": {"density_of_states": 0.32, "harmonic_mean": 0.26}, "hole": {"density_of_states": 0.57, "harmonic_mean": 0.22}}}, "notes_on_the_results": {"notes_with_values_in_HSE06_unless_they_name_another_method": ["In the search for starts Pt_Si–Na_i(0) had another spin within 0.1 eV, so its spin is undecided.", "In the search for starts Pt_Si–Na_i(-1) had another spin within 0.1 eV, so its spin is undecided."]}, "run_times": ["HSE06 relaxation and search for lower electronic states in our DFT code, 3 runs (217 atoms): 28 to 55 s each on one H200.", "HSE06 in our DFT code: both charges' relaxations, the points of both curves, and the searches for lower electronic states, 2 runs (65 to 217 atoms): 94 to 300 s each on one H200.", "HSE06 relaxation of the perfect supercell, and band edges in the primitive cell, in our DFT code (216 atoms): 14 s on one H100.", "HSE06 electron–phonon couplings with the band edges in our DFT code (217 atoms): 257 s on one H200.", "DD-r²SCAN in our DFT code: both charges' relaxations, the points of both curves, and the searches for lower electronic states (217 atoms): 918 s on one H200.", "DD-r²SCAN relaxation of the perfect supercell, and band edges in the primitive cell, in our DFT code (216 atoms): 26 s on one H200.", "HISS in our DFT code: both charges' relaxations, the points of both curves, and the searches for lower electronic states (217 atoms): 517 s on one H200.", "HISS relaxation of the perfect supercell, and band edges in the primitive cell, in our DFT code (216 atoms): 37 s on one H200.", "r²SCAN in our DFT code: both charges' relaxations, the points of both curves, and the searches for lower electronic states (217 atoms): 3,301 s on 32 vCPUs (AMD EPYC).", "r²SCAN relaxation of the perfect supercell, and band edges in the primitive cell, in our DFT code (216 atoms): 57 s on 32 vCPUs (AMD EPYC).", "HSE06 relaxation of the perfect supercell, and band edges in the primitive cell, in our DFT code (64 atoms): 10 s on one H200."]}